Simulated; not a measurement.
{"formula": "V6C5", "space_group": "P3_112", "property": "relaxed structure and formation energy", "method": {"name": "r²SCAN", "program": "dft", "known_error": "On alloys and other crystals with few anions or none in our tests, it missed measured formation enthalpies by 0.05 eV per atom and volumes by 1.5% on average. Its competing phases and elements may have used any of our builds. Put on one zero, their energies agreed within 0.13 meV per atom in nine of ten, but about one magnetic run in fifty ended in another state."}, "notes": ["The hull is built from a list of measured and predicted phases of these elements, in the same method. Most of those were relaxed by a learned potential and then loosely by DFT, which in a few left the potential's cell as it was.", "In our tests the cohesive energies of 22 transition metals missed by 0.4 eV per atom on average, and a compound carries its elements' errors in proportion.", "The states at the Fermi level are averaged over about 0.1 eV.", "A label such as V1 counts that element's sites, in the structure's order.", "The formation energy is relative to bcc V and graphite."], "caution": "Some of these results are doubtful; see the notes after them.", "values": {"formation_energy_eV_per_atom": -0.662, "energy_above_hull_meV_per_atom": 0, "cohesive_energy_eV_per_atom": 6.67, "band_gap_eV": 0.0, "states_at_fermi_level_per_eV_per_atom": 0.51, "unenhanced_sommerfeld_coefficient_mJ_per_K2_per_mol_of_atoms": 1.21, "density_g_per_cm3": 5.69, "volume_Å3_per_atom": 9.7, "magnetic_order": "none", "dimensions_of_bonding": 3, "is_polar": false, "nearest_neighbours_Å": {"V–C": 1.91}, "neighbours": {"V1, V2 and V3": "5 C at 1.91 to 2.13 Å and 12 V at 2.80 to 3.18 Å", "C1, C2, C3, C4 and C5": "6 V at 1.91 to 2.13 Å"}, "lowest_mixture_of_other_formulas": [{"formula": "V8C7", "space_group": "P4_332", "share_of_atoms": 0.909, "formation_energy_eV_per_atom": -0.644, "structure_is_from": "the Materials Project"}, {"formula": "V2C", "space_group": "Pnma", "share_of_atoms": 0.091, "formation_energy_eV_per_atom": -0.572, "structure_is_by_analogy": true}], "energy_above_that_mixture_meV_per_atom": -25}, "measured": ["Measured at an unlisted temperature: a = 5.090 Å and c = 14.400 Å (Philosophical Magazine, Serie 6 18, 177, 1968; COD 1540819). The relaxed volume is 1.0% smaller. In the measured cell, the relaxed fractional coordinates put every atom within 0.17 Å of its measured place.", "Measured on V6C5 (phase not stated): band gap 0 eV (metallic, no gap).", "Measured: volume 9.79 Å³/atom (diffraction)."], "structure": {"cell": {"a": 5.083, "c": 14.3}, "sites": [["V", "6c", 0.1357, 0.2475, 0.4094], ["V", "6c", 0.1109, 0.5844, 0.2509], ["V", "6c", 0.4719, 0.2223, 0.2518], ["C", "3a", 0.1078, 0.8922, "1/3"], ["C", "3a", 0.4439, 0.5561, "1/3"], ["C", "3a", 0.7798, 0.2202, "1/3"], ["C", "3b", 0.4461, 0.5539, "5/6"], ["C", "3b", 0.7798, 0.2202, "5/6"]], "relaxed_in": "r²SCAN", "before_relaxation": {"source": "a measured one from the Crystallography Open Database", "space_group": "P3_112", "cell": {"a": 5.09, "c": 14.4}, "sites": [["V", "6c", 0.111, 0.222, 0.417], ["V", "6c", 0.111, 0.555, 0.2497], ["V", "6c", 0.444, 0.222, 0.2497], ["C", "3a", 0.111, 0.889, "1/3"], ["C", "3a", 0.4445, 0.5555, "1/3"], ["C", "3a", 0.778, 0.222, "1/3"], ["C", "3b", 0.444, 0.556, "5/6"], ["C", "3b", 0.778, 0.222, "5/6"]]}}, "notes_on_the_results": {"notes": ["DFT reaches this structure both by itself and after a learned potential has taken the relaxation's first steps. No distortion of lower symmetry was looked for, except any that an order of spins or orbitals brings, so the crystal may be unstable against one.", "Through its 5 C, each V shares edges with 8 V, and corners with 9 V (V–C–V 96 to 180°).", "The V₂C in the mixture lies 9 meV per atom below a measured form, which is in space group Pbcn (COD 1533881).", "Learned potentials relaxed some other structures of this formula and put them higher, and DFT didn't calculate them, so one may still be lower. The nearest is in space group C2/m, and is estimated to lie about 15 meV per atom higher.", "The relaxed crystal is itself among the listed phases, one from the Materials Project, and the Materials Project or the COD lists a sample in its space group.", "No lower state came from starting with parallel or opposed spins."]}, "run_times": {"relaxation_and_ground_state": ["The learned potential PET-OMat, first guess at the structure, which DFT may not use (33 atoms): 11 s on 4 vCPUs (AMD EPYC).", "r²SCAN single point, 14 runs: from 32 s (33 atoms, 48 k-points, spin-polarised) to 3.1 min (33 atoms, 96 k-points, spin-polarised, light settings) on 4 vCPUs, summing to 16 min.", "r²SCAN relaxation (33 atoms, 147 k-points, 4 steps): 4 s on one H100 GPU.", "r²SCAN relaxation (33 atoms, 54 k-points, 6 steps): 35 s on 4 vCPUs (AMD EPYC 9R45).", "r²SCAN single point with band energies (33 atoms, 147 k-points, bands at 109 k-points): 1.7 min on 4 vCPUs (AMD EPYC 9R45).", "Together these used 75 vCPU-minutes and 4 s of an H100."]}}